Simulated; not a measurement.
{"molecule": "Cr(CO)5(PH3)", "what": "How pentacarbonyl(phosphine)chromium ionises, takes up an electron and breaks into ions, in the gas", "formula": "C5H3CrO5P", "ligands": {"CO": "carbonyl", "PH3": "phosphine"}, "about": "Each species is calculated as one molecule in vacuum, in its lowest form found. Molecules are chosen to fill series, and some have never been made.", "series": ["The ions of M(CO)5(PH3), in the gas", "The ions of Cr(CO)5L (L neutral), in the gas", "Ions by the loss of CO from M(CO)5(PH3), in the gas", "Ions by the loss of CO from Cr(CO)5L (L neutral), in the gas", "Ions by the loss of PH3 from M(CO)5(PH3), in the gas", "Ions by the loss of L from Cr(CO)5L (L neutral), in the gas"], "method": {"program": "PySCF 2.15.1, with density fitting. Our own code converges most of its orbitals, by direct minimisation, moves the atoms, and does some of its sums in a faster order.", "structures": "Relaxed in ωB97X-D3(BJ) and def2-TZVP (def2-SVP on C and H past 12 atoms), with core potentials beyond Kr, and with diffuse s and p functions for an anion. Differences of its forces gave the harmonic vibrations. Hirshfeld's charges and spins rest on spherical, spin-restricted Hartree–Fock atoms in their ground configurations, with fractional fillings.", "search": "A neutral's shapes, conformers and spins were searched with the learned potential OrbMol-v2, and then with DFT. Each ion was relaxed in its likely spins, first in def2-SVP, from the neutral's structure, from forms that the potential proposed and, with up to 8 atoms, from stretched and bent ones. It's the lowest form that any start reached, even if its bonds changed. Other isomers weren't searched for, and may lie lower. A second search for Cr(CO)5(PH3)⁻ started with a neutral ligand pulled off.", "energies": "Differences of single points on those structures, with all electrons and scalar relativity (X2C), in x2c-TZVPPall with diffuse s, p and d functions (on H, x2c-TZVPall with a diffuse s). Each electronic state is the lowest found in ωB97X-D3(BJ), and the other methods start from it. Open shells are unrestricted, and so is a singlet where that was found to lower it. The main method is ωB97M-V, whose VV10 term is added after convergence, and B2GP-PLYP is a double hybrid. Each species has the spin that is lowest in ωB97M-V, unless all three other functionals put another lower. PBE0, and r²SCAN more so, tend to spread a hole or an extra electron too widely, which makes such ions too stable. An anion counts only if it holds its electron, in ωB97M-V and at its own structure, since the energy of one that doesn't depends on the basis.", "shared_terms": "Every method's value includes the same spin–orbit shift, from two-component X2C with Boettger's screening, in a split-valence basis, with 30% exact and 70% non-collinear Slater exchange, whose spin part is scaled where a transition metal's spin would otherwise change. In tests that scaling itself lowered a state by up to 0.14 eV (2% of an ionisation energy), and which states had it isn't recorded. The shift can also miss much of a degenerate level's lowering, which matters most in small radicals of heavy metals. Adiabatic values and thresholds are for 0 K, with the same unscaled zero-point energies. Vertical ones have none. An affinity is positive where the anion lies below the neutral.", "neutrals_whose_search_was_refined_in_PBE0-D3(BJ)_in_dft": ["Cr(CO)5(PH3)", "Cr(CO)4(PH3)", "CO", "Cr(CO)5", "PH3"]}, "checks_against_measurements": ["On 24 measured vertical ionisation energies of transition metals' compounds (d⁰ and d¹⁰ halides and oxides, metallocenes and two carbonyls), ωB97M-V is off by a mean of 0.22 eV (2.3%), which passes the limit of 5% that was set beforehand, as do its trends. It had no case like this one, so this counts as unchecked.", "On 23 measured adiabatic ionisation energies of transition metals' compounds (small oxides, carbonyls, Cp compounds and three monofluorides), ωB97M-V is off by a mean of 0.22 eV (2.9%), which passes the limit of 5% that was set beforehand, as do its trends. It had no case like this one, so this counts as unchecked.", "On 36 measured adiabatic electron affinities of transition metals' compounds (mostly oxides and carbonyls, with only two halides), ωB97M-V is off by a mean of 0.20 eV (9.8%), which passes the limit of 12% that was set beforehand, as do its trends. It had no case like this one, so this counts as unchecked.", "On 14 measured vertical detachment energies (two thirds of them of metal halides' closed-shell anions), ωB97M-V is off by a mean of 0.13 eV (2.7%), but that is too few to judge. It gave no value for 1 more. Its mean signed error is -2.0%, and its largest is 0.22 eV. Its differences between related molecules are 17% off, and 5 of the 5 that are clearly not zero have the right sign. The other methods' mean errors are PBE0-D3(BJ) 11.1% on 14, r²SCAN-D4 15.0% on 14, B2GP-PLYP-D3(BJ) 5.4% on 14, CCSD(T) 1.2% on 14.", "On 16 measured thresholds of dissociative ionisation (of halomethanes, three hydrides and three carbonyls), ωB97M-V is off by a mean of 0.25 eV (2.1%), which passes the limit of 3% that was set beforehand, as do its trends. It had no case like this one, so this counts as unchecked.", "Vertical affinities and the other thresholds have no check of their own."], "check_of_the_search": "120 of these molecules, of up to 25 atoms, were drawn at random and calculated again from other starts, with twice the search. Of 63 main-group ones, 59 kept their ionisation energies and adiabatic affinity within 0.05 eV (about 0.5% of an ionisation energy), and in 1 a value changed by over 0.2 eV or only one search found the ion. Of 57 with a transition metal, 54 kept their ionisation energies and adiabatic affinity within 0.05 eV (about 0.5% of an ionisation energy), and in none a value changed by over 0.2 eV or only one search found the ion.", "check_in_a_second_code": "Psi4 1.11 repeated ωB97M-V's single points for 56 small molecules drawn at random, from its own first guess and with no search for the electronic state. Of 99 adiabatic ionisation energies and affinities, 88 agree within 0.02 eV (about 0.2% of an ionisation energy, or 1% of an affinity), and 9 differ by over 0.1 eV. In 8 of those Psi4's total energies are the higher, as they would be if it stopped in a higher state. The median difference is 0.3 meV. ", "doubts": ["Some of these results are doubtful; see the notes after them."], "ionisation": {"vertical_ionisation_energy": {"eV": {"ωB97M-V": 7.75, "PBE0-D3(BJ)": 8.0, "r²SCAN-D4": 8.19, "B2GP-PLYP-D3(BJ)": 8.83}, "agreement": "They agree on its sign, and span 1.08 eV (14% of ωB97M-V's).", "of_which_eV": {"spin–orbit": 0.0}}, "adiabatic_ionisation_energy": {"eV": {"ωB97M-V": 7.24, "PBE0-D3(BJ)": 7.67, "r²SCAN-D4": 7.95, "B2GP-PLYP-D3(BJ)": 8.7}, "agreement": "They agree on its sign, and span 1.46 eV (20% of ωB97M-V's).", "of_which_eV": {"zero-point": -0.06, "spin–orbit": 0.0}}, "the_ion's_relaxation_from_the_neutral's_structure_in_ωB97M-V_eV": -0.46, "the_orbital_that_is_emptied_in_ωB97M-V": {"percent_on": {"Cr 3d": 69, "O 2p": 16, "C 2p": 10}, "rms_radius_Å": 1.7, "without_that_electron_it_is_a": "doublet"}}, "attachment": {"adiabatic_electron_affinity": {"the_ion_is": "loosely held pieces", "eV": {"ωB97M-V": 0.62, "PBE0-D3(BJ)": 0.81, "r²SCAN-D4": 1.05, "B2GP-PLYP-D3(BJ)": 0.03}, "agreement": "They leave its sign open, as one is within 0.05 eV of zero, and span 1.02 eV (165% of ωB97M-V's).", "of_which_eV": {"zero-point": 0.14, "spin–orbit": 0.0}}, "anion's_vertical_detachment_energy": {"the_ion_is": "loosely held pieces", "eV": {"ωB97M-V": 2.14, "PBE0-D3(BJ)": 2.43, "r²SCAN-D4": 2.52, "B2GP-PLYP-D3(BJ)": 1.92}, "agreement": "They agree on its sign, and span 0.60 eV (28% of ωB97M-V's).", "of_which_eV": {"spin–orbit": 0.0}}, "the_extra_electron's_orbital_in_the_relaxed_anion_in_ωB97M-V": {"percent_on": {"C 2p": 38, "Cr 3d": 28, "O 2p": 18, "P 3p": 6, "beyond the free atoms' filled and partly filled shells": 6}, "rms_radius_Å": 2.2, "without_that_electron_it_is_a": "singlet"}, "notes": ["At the neutral's structure, Cr(CO)5(PH3)⁻ isn't bound in these calculations, so no vertical affinity is given.", "Cr(CO)5(PH3)⁻ has 1 stretched or broken Cr–P bond (3.93 Å). Without the long bond, its pieces are C5CrO5 (Hirshfeld charge -0.96) and PH3 (Hirshfeld charge -0.03).", "A spectrum is unlikely to show the adiabatic value, since that form is so unlike the neutral, and a barrier may lie between them.", "With its dipole of 3.3 D in ωB97M-V, the neutral may hold an electron very weakly at its own structure, farther out than these bases reach."]}, "breaking": {"a_threshold_is": "The least energy that an electron has to bring, for two parts at rest in their lowest forms. An ion can appear later than that, since no barrier or rate of breaking is calculated, and attachment happens only at the molecule's resonances, which aren't calculated either. A negative threshold means that the step gives out energy. To break a bond into neutrals or an ion pair, an electron usually has to excite the molecule first, which can take several eV more than the energy given. Only the breaks that are listed were calculated, and another, such as one within a ligand or the loss of H2 or HX, may need less.", "breaks": [{"parts": [{"species": "Cr(CO)4(PH3)", "name": "tetracarbonyl(phosphine)chromium", "spins": {"Cr(CO)4(PH3)": "singlet", "Cr(CO)4(PH3)⁺": "quartet", "Cr(CO)4(PH3)⁻": "doublet"}, "in_ωB97M-V_eV": {"adiabatic ionisation energy": 6.73, "adiabatic electron affinity": 1.49}}, {"species": "CO", "name": "carbon monoxide", "spins": {"CO": "singlet", "CO⁺": "doublet"}, "in_ωB97M-V_eV": {"adiabatic ionisation energy": 14.21}, "notes": ["No form of CO⁻ was found that holds its electron and lies less than 1 eV above CO, in ωB97X-D3(BJ) and without zero-point energy."]}], "thresholds": [{"bond dissociation energy at 0 K": "Cr(CO)5(PH3) → Cr(CO)4(PH3) + CO", "eV": {"ωB97M-V": 1.66, "PBE0-D3(BJ)": 1.91, "r²SCAN-D4": 1.96, "B2GP-PLYP-D3(BJ)": 2.07}, "agreement": "They agree on its sign, and span 0.41 eV (25% of ωB97M-V's).", "of_which_eV": {"zero-point": -0.12, "spin–orbit": 0.0}}, {"dissociative ionisation": "e⁻ + Cr(CO)5(PH3) → Cr(CO)4(PH3)⁺ + CO + 2 e⁻", "eV": {"ωB97M-V": 8.39, "PBE0-D3(BJ)": 9.09, "r²SCAN-D4": 9.69, "B2GP-PLYP-D3(BJ)": 10.69}, "agreement": "They agree on its sign, and span 2.30 eV (27% of ωB97M-V's).", "of_which_eV": {"zero-point": -0.21, "spin–orbit": 0.0}, "dissociation_energy_of_Cr(CO)5(PH3)⁺_into_these_in_ωB97M-V_eV": 1.15}, {"dissociative ionisation": "e⁻ + Cr(CO)5(PH3) → Cr(CO)4(PH3) + CO⁺ + 2 e⁻", "eV": {"ωB97M-V": 15.87, "PBE0-D3(BJ)": 15.89, "r²SCAN-D4": 15.79, "B2GP-PLYP-D3(BJ)": 16.09}, "agreement": "They agree on its sign, and span 0.30 eV (2% of ωB97M-V's).", "of_which_eV": {"zero-point": -0.11, "spin–orbit": 0.0}, "dissociation_energy_of_Cr(CO)5(PH3)⁺_into_these_in_ωB97M-V_eV": 8.63}, {"dissociative attachment": "e⁻ + Cr(CO)5(PH3) → Cr(CO)4(PH3)⁻ + CO", "eV": {"ωB97M-V": 0.17, "PBE0-D3(BJ)": 0.14, "r²SCAN-D4": -0.01, "B2GP-PLYP-D3(BJ)": 0.74}, "agreement": "They leave its sign open, as one is within 0.05 eV of zero, and span 0.75 eV (441% of ωB97M-V's).", "of_which_eV": {"zero-point": -0.15, "spin–orbit": 0.0}, "dissociation_energy_of_Cr(CO)5(PH3)⁻_into_these_in_ωB97M-V_eV": 0.79}, {"ion pair": "e⁻ + Cr(CO)5(PH3) → Cr(CO)4(PH3)⁻ + CO⁺ + e⁻", "eV": {"ωB97M-V": 14.38, "PBE0-D3(BJ)": 14.12, "r²SCAN-D4": 13.83, "B2GP-PLYP-D3(BJ)": 14.77}, "agreement": "They agree on its sign, and span 0.94 eV (7% of ωB97M-V's).", "of_which_eV": {"zero-point": -0.14, "spin–orbit": 0.0}}]}, {"parts": [{"species": "Cr(CO)5", "name": "pentacarbonylchromium", "spins": {"Cr(CO)5": "singlet", "Cr(CO)5⁺": "doublet", "Cr(CO)5⁻": "doublet"}, "in_ωB97M-V_eV": {"adiabatic ionisation energy": 7.45, "adiabatic electron affinity": 1.89}}, {"species": "PH3", "name": "phosphine", "spins": {"PH3": "singlet", "PH3⁺": "doublet"}, "in_ωB97M-V_eV": {"adiabatic ionisation energy": 9.85}, "notes": ["No form of PH3⁻ was found that holds its electron and lies less than 1 eV above PH3, in ωB97X-D3(BJ) and without zero-point energy."]}], "thresholds": [{"bond dissociation energy at 0 K": "Cr(CO)5(PH3) → Cr(CO)5 + PH3", "eV": {"ωB97M-V": 1.39, "PBE0-D3(BJ)": 1.59, "r²SCAN-D4": 1.54, "B2GP-PLYP-D3(BJ)": 1.91}, "agreement": "They agree on its sign, and span 0.52 eV (37% of ωB97M-V's).", "of_which_eV": {"zero-point": -0.13, "spin–orbit": 0.0}}, {"dissociative ionisation": "e⁻ + Cr(CO)5(PH3) → Cr(CO)5⁺ + PH3 + 2 e⁻", "eV": {"ωB97M-V": 8.84, "PBE0-D3(BJ)": 9.56, "r²SCAN-D4": 9.91, "B2GP-PLYP-D3(BJ)": 10.77}, "agreement": "They agree on its sign, and span 1.93 eV (22% of ωB97M-V's).", "of_which_eV": {"zero-point": -0.19, "spin–orbit": 0.0}, "dissociation_energy_of_Cr(CO)5(PH3)⁺_into_these_in_ωB97M-V_eV": 1.6}, {"dissociative ionisation": "e⁻ + Cr(CO)5(PH3) → Cr(CO)5 + PH3⁺ + 2 e⁻", "eV": {"ωB97M-V": 11.24, "PBE0-D3(BJ)": 11.31, "r²SCAN-D4": 11.22, "B2GP-PLYP-D3(BJ)": 11.59}, "agreement": "They agree on its sign, and span 0.37 eV (3% of ωB97M-V's).", "of_which_eV": {"zero-point": -0.14, "spin–orbit": 0.0}, "dissociation_energy_of_Cr(CO)5(PH3)⁺_into_these_in_ωB97M-V_eV": 4.0}, {"dissociative attachment": "e⁻ + Cr(CO)5(PH3) → Cr(CO)5⁻ + PH3", "eV": {"ωB97M-V": -0.5, "PBE0-D3(BJ)": -0.63, "r²SCAN-D4": -0.88, "B2GP-PLYP-D3(BJ)": 0.12}, "agreement": "They disagree on its sign, and span 1.00 eV (200% of ωB97M-V's).", "of_which_eV": {"zero-point": -0.15, "spin–orbit": 0.0}, "dissociation_energy_of_Cr(CO)5(PH3)⁻_into_these_in_ωB97M-V_eV": 0.13}, {"ion pair": "e⁻ + Cr(CO)5(PH3) → Cr(CO)5⁻ + PH3⁺ + e⁻", "eV": {"ωB97M-V": 9.35, "PBE0-D3(BJ)": 9.09, "r²SCAN-D4": 8.8, "B2GP-PLYP-D3(BJ)": 9.8}, "agreement": "They agree on its sign, and span 1.00 eV (11% of ωB97M-V's).", "of_which_eV": {"zero-point": -0.17, "spin–orbit": 0.0}}]}], "notes": ["In ωB97M-V the lowest dissociative ionisation here is e⁻ + Cr(CO)5(PH3) → Cr(CO)4(PH3)⁺ + CO + 2 e⁻, at 8.39 eV. It's the lowest in the other methods too.", "In ωB97M-V the lowest dissociative attachment here is e⁻ + Cr(CO)5(PH3) → Cr(CO)5⁻ + PH3, at -0.50 eV. It's the lowest in the other methods too."]}, "structures": [{"species": "Cr(CO)5(PH3)", "spin": "singlet", "in_ωB97X-D3(BJ)": {"parts": [{"part": "Cr", "count": 1, "Hirshfeld_charge_e": 0.15}, {"part": "CO", "count": 4, "distances_Å": {"Cr–C": 1.898}, "Hirshfeld_charge_e": -0.06}, {"part": "CO", "count": 1, "distances_Å": {"Cr–C": 1.877}, "Hirshfeld_charge_e": -0.08}, {"part": "PH3", "count": 1, "distances_Å": {"Cr–P": 2.301}, "Hirshfeld_charge_e": 0.17}], "angles_degrees": {"C–Cr–C": [90, 91, 178, 179], "C–Cr–P": [89, 90, 179]}, "zero_point_energy_eV": 1.952, "atoms_Å": "Cr 0.000 0.000 0.000; C -1.675 0.039 0.893; O -2.676 0.056 1.444; C -0.764 0.781 -1.526; O -1.230 1.258 -2.457; C -0.391 -1.734 -0.664; O -0.621 -2.782 -1.061; C 1.694 -0.061 -0.851; O 2.717 -0.099 -1.364; C 0.415 1.714 0.700; O 0.671 2.744 1.127; P 0.955 -0.961 1.860; H 1.593 -2.215 1.747; H 1.996 -0.289 2.538; H 0.167 -1.261 2.993"}}, {"species": "Cr(CO)5(PH3)⁺", "spin": "doublet", "⟨S²⟩_in_ωB97M-V": 0.76, "spins_relaxed": ["doublet", "quartet"], "starts_relaxed": {"by the learned potential": 36, "by DFT": 3}, "in_ωB97X-D3(BJ)": {"parts": [{"part": "Cr", "count": 1, "Hirshfeld_charge_e": 0.25, "Hirshfeld_spin": 0.86}, {"part": "CO", "count": 4, "distances_Å": {"Cr–C": 1.968}, "Hirshfeld_charge_e": 0.08, "Hirshfeld_spin": 0.02}, {"part": "CO", "count": 1, "distances_Å": {"Cr–C": 1.991}, "Hirshfeld_charge_e": 0.12, "Hirshfeld_spin": 0.05}, {"part": "PH3", "count": 1, "distances_Å": {"Cr–P": 2.394}, "Hirshfeld_charge_e": 0.33, "Hirshfeld_spin": 0.02}], "angles_degrees": {"C–Cr–C": [85, 90, 92, 95, 178], "C–Cr–P": [89, 178]}, "zero_point_energy_eV": 1.896, "atoms_Å": "Cr 0.000 0.000 0.000; C -1.733 -0.007 0.931; O -2.721 -0.040 1.478; C -0.797 0.786 -1.647; O -1.245 1.227 -2.582; C -0.517 -1.793 -0.617; O -0.828 -2.825 -0.958; C 1.761 -0.017 -0.874; O 2.780 -0.010 -1.363; C 0.542 1.766 0.675; O 0.881 2.768 1.073; P 0.987 -0.989 1.944; H 1.827 -2.089 1.686; H 1.838 -0.207 2.746; H 0.146 -1.542 2.926"}}, {"species": "Cr(CO)5(PH3)⁻", "spin": "doublet", "⟨S²⟩_in_ωB97M-V": 0.76, "starts_relaxed": {"by the learned potential": 20, "by DFT": 8}, "in_ωB97X-D3(BJ)": {"parts": [{"part": "Cr", "count": 1, "Hirshfeld_charge_e": 0.13, "Hirshfeld_spin": 0.29}, {"part": "CO", "count": 4, "distances_Å": {"Cr–C": 1.876}, "Hirshfeld_charge_e": -0.21, "Hirshfeld_spin": 0.15}, {"part": "CO", "count": 1, "distances_Å": {"Cr–C": 1.816}, "Hirshfeld_charge_e": -0.26, "Hirshfeld_spin": -0.01}, {"part": "PH3", "count": 1, "distances_Å": {"Cr–P": 3.931}, "Hirshfeld_charge_e": -0.03, "Hirshfeld_spin": 0.11}], "angles_degrees": {"C–Cr–C": [89, 96, 168], "C–Cr–P": [80, 88, 89, 174]}, "zero_point_energy_eV": 1.81, "atoms_Å": "Cr 0.000 0.000 0.000; C -1.522 -0.088 1.093; O -2.468 -0.133 1.763; C -0.807 0.884 -1.366; O -1.326 1.449 -2.242; C -0.380 -1.724 -0.638; O -0.623 -2.782 -1.044; C 1.691 -0.095 -0.809; O 2.731 -0.146 -1.320; C 0.549 1.534 0.930; O 0.885 2.485 1.503; P 1.570 -1.639 3.210; H 1.896 -0.308 3.576; H 1.164 -1.280 1.886; H 0.255 -1.565 3.738"}}], "notes_on_the_results": {"doubts": ["ωB97M-V lies 0.72 eV outside the other functionals' range for e⁻ + Cr(CO)5(PH3) → Cr(CO)5⁺ + PH3 + 2 e⁻ (and over 0.3 eV for the adiabatic ionisation energy and 1 more threshold), so the main value is unsure. In smaller compounds of transition metals where it did so, CCSD(T) usually lay towards the others.", "The double hybrid lies 1.00 eV outside the other functionals' range for e⁻ + Cr(CO)5(PH3) → Cr(CO)4(PH3)⁺ + CO + 2 e⁻ (and over 0.6 eV for the vertical ionisation energy, the adiabatic ionisation energy and 2 more thresholds). Either side may be wrong, as where one determinant describes a species badly.", "In the reference determinant of B2GP-PLYP-D3(BJ), Cr(CO)5(PH3)⁻ is a mixture of spins (⟨S²⟩ is 1.07, against 0.75 for a pure doublet), which makes B2GP-PLYP-D3(BJ) less sure.", "The methods disagree on the spin of Cr(CO)4(PH3)⁺: the doublet is lower in r²SCAN-D4 and B2GP-PLYP-D3(BJ), by up to 0.34 eV. The relaxed Cr(CO)4(PH3)⁺ is taken as the quartet in every method.", "In the reference determinant of B2GP-PLYP-D3(BJ), Cr(CO)4(PH3)⁺ is a mixture of spins (⟨S²⟩ is 4.06, against 3.75 for a pure quartet), which makes B2GP-PLYP-D3(BJ) less sure.", "In the reference determinant of B2GP-PLYP-D3(BJ), Cr(CO)4(PH3)⁻ is a mixture of spins (⟨S²⟩ is 1.08, against 0.75 for a pure doublet), which makes B2GP-PLYP-D3(BJ) less sure.", "The methods disagree on the spin of Cr(CO)5⁺: the quartet is lower in ωB97M-V, by up to 0.03 eV. The relaxed Cr(CO)5⁺ is taken as the doublet in every method.", "In the reference determinant of B2GP-PLYP-D3(BJ), Cr(CO)5⁻ is a mixture of spins (⟨S²⟩ is 1.06, against 0.75 for a pure doublet), which makes B2GP-PLYP-D3(BJ) less sure."]}, "run_times": ["ωB97X-D3(BJ) relaxations of a neutral species, with its vibrations, and its single points in four functionals and with spin–orbit coupling, and its ions at that structure, its Hartree–Fock orbitals and its dipole in small fields, in PySCF (15 atoms): 1,452 s on 16 vCPUs (AMD EPYC).", "search over the ions' shapes, conformers and spins, with the learned potential OrbMol-v2, 4 runs (4 to 15 atoms): 14 to 104 s each on 4 vCPUs (AMD EPYC).", "ωB97X-D3(BJ) relaxations of a cation, with its vibrations, and its single points in four functionals and with spin–orbit coupling, in PySCF (15 atoms): 2,075 s on 16 vCPUs (AMD EPYC).", "ωB97X-D3(BJ) relaxations of an anion, with its vibrations, and its single points in four functionals and with spin–orbit coupling, in PySCF (15 atoms): 3,392 s on 16 vCPUs (Intel Xeon).", "ωB97X-D3(BJ) relaxations of an anion, with its vibrations, and its single points in four functionals and with spin–orbit coupling, in PySCF (15 atoms): 1,652 s on 32 vCPUs (AMD EPYC).", "ωB97X-D3(BJ) relaxations of a neutral species, with its vibrations, and its single points in four functionals and with spin–orbit coupling, and its ions at that structure, its Hartree–Fock orbitals and its dipole in small fields, in PySCF, 2 runs (11 to 13 atoms): 1,021 to 2,384 s each on 8 vCPUs (AMD EPYC).", "ωB97X-D3(BJ) relaxations of a cation, with its vibrations, and its single points in four functionals and with spin–orbit coupling, in PySCF, 2 runs (11 to 13 atoms): 2,095 to 3,759 s each on 8 vCPUs (AMD EPYC, Intel Xeon).", "ωB97X-D3(BJ) relaxations of an anion, with its vibrations, and its single points in four functionals and with spin–orbit coupling, in PySCF, 2 runs (11 to 13 atoms): 2,718 to 4,161 s each on 8 vCPUs (AMD EPYC, Intel Xeon).", "ωB97X-D3(BJ) relaxations of a neutral species, with its vibrations, and its single points in four functionals and with spin–orbit coupling, and its ions at that structure, its Hartree–Fock orbitals and its dipole in small fields, in PySCF, 2 runs (2 to 4 atoms): 21 to 26 s each on 4 vCPUs (AMD EPYC).", "ωB97X-D3(BJ) relaxations of a cation, with its vibrations, and its single points in four functionals and with spin–orbit coupling, in PySCF, 2 runs (2 to 4 atoms): 25 to 26 s each on 4 vCPUs (AMD EPYC).", "ωB97X-D3(BJ) relaxations of an anion, in PySCF, 2 runs (2 to 4 atoms): 14 to 18 s each on 4 vCPUs (AMD EPYC)."]}